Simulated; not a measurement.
{"formula": "Ra2MgMoO6", "space_group": "Fm-3m", "property": "relaxed structure and formation energy", "method": {"name": "r²SCAN", "program": "dft", "known_error": "On oxides and halides in our tests, it missed measured formation enthalpies by 0.07 eV per atom and volumes by 1% on average."}, "notes": ["A learned potential took the relaxation's first steps, and DFT finished it. No distortion of lower symmetry was looked for, except any that an order of spins or orbitals brings, so the crystal may be unstable against one.", "The values with spin–orbit coupling rest on a further run, with no atom moved. All the others leave it out.", "The hull is built from a list of measured and predicted phases of these elements, in the same method. Most of those were relaxed by a learned potential and then loosely by DFT, which in a few left the potential's cell as it was.", "In our tests the cohesive energies of 22 transition metals missed by 0.4 eV per atom on average, and a compound carries its elements' errors in proportion.", "The formation energy is relative to bcc Ra, hcp Mg, bcc Mo and O₂ molecules.", "Our list of phases has no other structure of this formula, so none was compared.", "Nearly all the compounds of Ra from which the hull is built are copies of like elements' compounds, so a missing competing phase is likelier than usual.", "Radium has no stable isotope, so this crystal is radioactive.", "The gap in r²SCAN is typically 20 to 30% too narrow, by our tests."], "values": {"formation_energy_eV_per_atom": -2.791, "energy_above_hull_meV_per_atom": 0, "cohesive_energy_eV_per_atom": 5.52, "band_gap_eV": 2.54, "gap_is_direct": false, "least_direct_gap_eV": 2.56, "density_g_per_cm3": 7.97, "volume_Å3_per_atom": 13.92, "magnetic_order": "none", "formation_energy_with_spin_orbit_eV_per_atom": -2.791, "band_gap_with_spin_orbit_eV": 2.49, "least_direct_gap_with_spin_orbit_eV": 2.56, "dimensions_of_bonding": 3, "is_polar": false, "nearest_neighbours_Å": {"Mo–O": 1.94, "Mg–O": 2.17, "Ra–O": 2.91}, "neighbours": {"Ra": "12 O at 2.91 Å [RaO₁₂ cuboctahedron]", "Mg": "6 O at 2.17 Å [MgO₆ octahedron]", "Mo": "6 O at 1.94 Å [MoO₆ octahedron]", "O": "1 Mo at 1.94 Å, 1 Mg at 2.17 Å and 4 Ra at 2.91 Å"}, "shortest_distances_of_other_pairs_Å": {"Ra–Mg": 3.56, "Ra–Mo": 3.56}, "lowest_mixture_of_other_formulas": [{"formula": "Ra3Mo2O9", "space_group": "R-3c", "share_of_atoms": 0.7, "formation_energy_eV_per_atom": -2.732, "structure_is_by_analogy": true}, {"formula": "MgO", "space_group": "Fm-3m", "share_of_atoms": 0.2, "formation_energy_eV_per_atom": -2.973, "structure_is_from": "the Materials Project"}, {"formula": "RaO", "space_group": "Fm-3m", "share_of_atoms": 0.1, "formation_energy_eV_per_atom": -2.527, "structure_is_by_analogy": true}], "energy_above_that_mixture_meV_per_atom": -32}, "structure": {"cell": {"a": 8.227}, "sites": [["Ra", "8c", 0.25, 0.25, 0.25], ["Mg", "4a", 0, 0, 0], ["Mo", "4b", 0.5, 0.5, 0.5], ["O", "24e", 0.2643, 0, 0]], "relaxed_in": "r²SCAN", "before_relaxation": {"source": "a guess, made by putting other elements into another crystal's structure, with its cell estimated from like compounds, by learned potentials and a fit to DFT's volumes", "space_group": "Fm-3m", "cell": {"a": 8.185}, "sites": [["Ra", "8c", 0.25, 0.25, 0.25], ["Mg", "4a", 0, 0, 0], ["Mo", "4b", 0.5, 0.5, 0.5], ["O", "24e", 0.2609, 0, 0]]}}, "notes_on_the_results": {"notes": ["Through its 12 O, Ra shares faces with 6 Ra, 4 Mg and 4 Mo, and corners with 12 Ra. Through its 6 O, Mg shares faces with 8 Ra, and corners with 6 Mo. Through its 6 O, Mo shares faces with 8 Ra, and corners with 6 Mg.", "The relaxed crystal is itself among the listed phases, one built by analogy with a form of Ba₂MgMoO₆.", "No moments survive from a start with parallel spins.", "The band gap is indirect, from Γ to X. The least direct gap lies at X."]}, "run_times": {"relaxation_and_ground_state": ["The learned potential PET-MAD, first guess at the structure, which DFT may not use (10 atoms): 11 s on 4 vCPUs (Intel Xeon).", "r²SCAN single point, 3 runs (10 atoms): from 4 s (4×4×4 k-mesh) to 10 s (4×4×4 k-mesh, spin-polarised) on 4 vCPUs (AMD EPYC), summing to 21 s.", "r²SCAN relaxation (10 atoms, 4×4×4 k-mesh, 6 steps): 15 s on 4 vCPUs (AMD EPYC).", "r²SCAN single point with band energies, 3 runs (10 atoms, 4×4×4 k-mesh): from 5 s (bands at 12 k-points) to 6 s (bands at 33 k-points) on 4 vCPUs, summing to 16 s.", "r²SCAN+SOC single point with band energies, 2 runs (10 atoms, 4×4×4 k-mesh): 25 s (bands at 9 k-points) and 77 s (with a search for the band edges over many further k-points) on 4 vCPUs.", "Together these used 11 vCPU-minutes."]}}